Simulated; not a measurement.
{"formula": "Cs4LiPu3O12", "space_group": "I4/m", "property": "relaxed structure and formation energy", "method": {"name": "r²SCAN+U (U = 1 eV on Pu)", "program": "dft", "known_error": "On 18 oxides and halides of Np and Pu in our tests, each left out of the fit of its elements' energies, it missed measured formation enthalpies by 0.04 eV per atom on average, but, partly against estimated enthalpies, it put some halides 0.05 to 0.27 too low."}, "notes": ["A learned potential took the relaxation's first steps, and DFT finished it. No distortion of lower symmetry was looked for, except any that an order of spins or orbitals brings, so the crystal may be unstable against one.", "The values with spin–orbit coupling rest on a further run, with no atom moved and the spins started along c. All the others leave it out.", "The hull is built from a list of measured and predicted phases of these elements, in the same method. Most of those were relaxed by a learned potential and then loosely by DFT, which in a few left the potential's cell as it was.", "The energies of the metals with a U, and of O₂, F₂ and Cl₂, each have a shift that is fitted to measured formation enthalpies.", "The density takes Pu's mass number as 244.", "A label such as Pu1 counts that element's sites, in the structure's order.", "The formation energy is relative to bcc Cs, bcc Li, Pu's fitted energy and O₂'s fitted energy.", "Our list of phases has no other structure of this formula, so none was compared.", "The moments on plutonium are the spins alone, without the orbital moment, which opposes the spin and is usually as large or larger. The real moments on plutonium, and their order, may be quite different, or they may vanish.", "Plutonium has no stable isotope, so this crystal is radioactive.", "The formation energy isn't corrected for spin–orbit coupling.", "In our tests on NpO₂ and PuO₂, the gap in r²SCAN+U was 0.9 to 1.4 eV too narrow (against the measured gaps in McCleskey et al., J. Appl. Phys. 113, 013515, 2013).", "With spin–orbit coupling a gap in r²SCAN+U is usually too narrow, so it needn't be nearer the real one than the gap without.", "r²SCAN+U can choose the wrong magnetic order, or give one to a crystal that really has none.", "With a U, an order of the f orbitals can distort a crystal far more than it really does."], "caution": "Some of these results are doubtful; see the notes after them.", "values": {"formation_energy_eV_per_atom": -2.382, "energy_above_hull_meV_per_atom": 53, "band_gap_eV": 1.26, "gap_is_direct": false, "least_direct_gap_eV": 1.3, "density_g_per_cm3": 7.11, "volume_Å3_per_atom": 17.08, "magnetic_order": "ferromagnetic", "kind_of_order_is_decided_in_this_method": true, "net_moment_μB_per_formula_unit": 5.0, "band_gap_with_spin_orbit_eV": 0.92, "dimensions_of_bonding": 3, "is_polar": false, "nearest_neighbours_Å": {"Pu–O": 1.84, "Li–O": 2.5, "Cs–O": 3.11}, "neighbours": {"Cs": "12 O (4 at 3.11, 4 at 3.12 and 4 at 3.14 Å) [CsO₁₂ cuboctahedron]", "Li": "6 O (2 at 2.50 and 4 at 2.58 Å) [LiO₆ octahedron]", "Pu1": "6 O (2 at 1.88 and 4 at 2.11 Å, the nearest two 180° apart) [PuO₆ octahedron, uneven bonds]", "Pu2": "6 O (2 at 1.84, 2 at 2.19 and 2 at 2.31 Å, the nearest two 180° apart) [PuO₆ octahedron, uneven bonds]", "O1 and O4": "2 Pu at 2.11 to 2.31 Å (180° apart) and 4 Cs at 3.11 to 3.12 Å", "O2 and O3": "1 Pu at 1.84 to 1.88 Å, 1 Li at 2.50 to 2.58 Å and 4 Cs at 3.12 to 3.14 Å"}, "shortest_distances_of_other_pairs_Å": {"Cs–Li": 3.81, "Cs–Pu": 3.81}, "lowest_mixture_of_other_formulas": [{"formula": "Cs2Pu2O7", "space_group": "C2/m", "share_of_atoms": 0.513, "formation_energy_eV_per_atom": -2.561, "structure_is_by_analogy": true}, {"formula": "Cs2PuO4", "space_group": "I4/mmm", "share_of_atoms": 0.327, "formation_energy_eV_per_atom": -2.437, "structure_is_from": "the Materials Project"}, {"formula": "Li5PuO6", "space_group": "C2/m", "share_of_atoms": 0.12, "formation_energy_eV_per_atom": -2.348, "structure_is_from": "Alexandria"}, {"formula": "CsO2", "space_group": "C2/c", "share_of_atoms": 0.04, "formation_energy_eV_per_atom": -1.056, "structure_is_from": "our own calculations"}], "energy_above_that_mixture_meV_per_atom": 53}, "structure": {"cell": {"a": 8.834, "c": 8.754}, "sites": [["Cs", "8f", 0.25, 0.25, 0.25], ["Li", "2a", 0, 0, 0], ["Pu", "2b", 0, 0, 0.5], ["Pu", "4c", 0, 0.5, 0], ["O", "4d", 0, 0.5, 0.25], ["O", "4e", 0, 0, 0.2856], ["O", "8h", 0.0019, 0.292, 0], ["O", "8h", 0.261, 0.4996, 0]], "relaxed_in": "r²SCAN+U (U = 1 eV on Pu)", "before_relaxation": {"source": "a calculated one from the Alexandria database", "space_group": "Im-3m", "cell": {"a": 8.854}, "sites": [["Cs", "8c", 0.25, 0.25, 0.25], ["Li", "2a", 0, 0, 0], ["Pu", "6b", 0, 0.5, 0.5], ["O", "12d", 0.25, 0, 0.5], ["O", "12e", 0.2875, 0, 0]]}}, "notes_on_the_results": {"notes": ["The crystal's structure is within 0.1 Å of space group I4/mmm.", "The crystal's relaxation began in space group Im-3m with 20 atoms in the primitive cell, and didn't keep that symmetry.", "Through its 6 O, Li shares corners with 6 Pu. Through its 6 O, each Pu shares corners with 2 Li and 4 Pu (Pu–O–Pu 180°). That count leaves out Cs.", "Occupations of the f shells' natural orbitals, out of 1 for each spin, with U = 1 eV on Pu: Pu2, majority 0.99, 0.97, 0.62, 0.33, 0.30, 0.23, 0.17 and minority 0.48, 0.24, 0.22, 0.14 × 2, 0.07, 0.00; Pu1, majority 0.99, 0.59, 0.45 × 2, 0.26 × 2, 0.21 and minority 0.48, 0.29 × 2, 0.21 × 2, 0.18, 0.00. These 5f orbitals are found without spin–orbit coupling, which would mix them, so the real states are combinations of them.", "The electrons with a U may settle in several states, and this is the lowest that a search found in this cell. The orbitals with a U have less symmetry than the starting structure, and the atoms were free to follow.", "The band gap is indirect, from the zone-boundary point k = (0.5, 0.5, 0.5) to Γ. Both edges of the gap belong to the majority spin. The least direct gap within one spin lies at the zone-boundary point k = (0.5, 0, 0.5). Here k is in the reciprocal axes of the conventional cell."]}, "run_times": {"relaxation_and_ground_state": ["The learned potential PET-OMat, first guess at the structure, which DFT may not use (20 atoms): 11 s on 4 vCPUs (AMD EPYC).", "r²SCAN+U single point, 17 runs (20 atoms): from 23 s (3×3×3 k-mesh, light settings) to 4.0 min (3×3×3 k-mesh, spin-polarised) on 4 vCPUs (Intel Xeon), summing to 21 min.", "r²SCAN+U single point, 8 runs (spin-polarised): from 15 s (20 atoms, 3×3×3 k-mesh) to 55 s (80 atoms, 8 k-points, light settings) on 16 vCPUs, summing to 4.6 min.", "r²SCAN+U search for the lowest filling of the orbitals, 3 runs (20 atoms, 2×2×2 k-mesh, spin-polarised, light settings): 29 s to 9.0 min each on 4 vCPUs (Intel Xeon), summing to 16 min.", "r²SCAN+U relaxation, 9 runs (spin-polarised): from 24 s (20 atoms, 108 k-points, 2 steps) to 15 min (80 atoms, 54 k-points, 3 steps) on 16 vCPUs, summing to 40 min.", "r²SCAN+U single point with band energies, 3 runs (20 atoms, spin-polarised): from 24 s (3×3×3 k-mesh, bands at 13 k-points) to 75 s (216 k-points, bands at 44 k-points) on 16 vCPUs (Intel Xeon), summing to 2.9 min.", "r²SCAN+U+SOC single point with band energies, 2 runs (20 atoms, 3×3×3 k-mesh): 3.1 min (bands at 13 k-points) and 6.5 min (with a search for the band edges over many further k-points) on 16 vCPUs (Intel Xeon).", "Together these used 18 vCPU-hours."]}}